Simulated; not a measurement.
{"material": "amorphous Al₈₄Nb₁₆ oxide", "family": "amorphous high-κ oxides", "design": {"base": "Al", "second": "Nb", "second_percent": 16, "third": null, "third_percent": 0, "fourth": null, "fourth_percent": 0, "nitrogen": 0}, "nominal_atomic_percent": {"Al": 31.58, "Nb": 6.02, "O": 62.41}, "method": "One cell of this glass, which learned potentials quenched from the melt and DFT then relaxed. One cell's values scatter about the glass's. Springs kept the hot anions from pairing. So fast a quench leaves more disorder than a real glass has, and the composition may really crystallise or unmix. VASP then calculated the cells in r²SCAN+rVV10 at one k-point, without spin. A cell counts as relaxed if no force is over 0.15 eV/Å. A learned potential proposes how the ions follow a strain or a field, and directions in which it slides are pinned. That can leave one cell's modulus a fifth too high. The moduli are Voigt's averages, an upper bound. Neighbours are counted within 1.32 times the cation's usual distance to its three nearest anions, and their means are over the cations. The mean bond length averages each kind of bond's median. The formation energy is from the elements' crystals and molecules, whose runs had their own cutoff and k-meshes, with no correction. The electrons' responses are plain r²SCAN's. The spectrum is of independent electrons on a finer mesh, with the empty bands raised by HSE06's shift. Tauc's line is fitted where α is 30,000 to 200,000 per cm, and no gap is given where it ends well below the cells' lowest transitions. The index is at 633 nm, from ε∞ in a finite field, with that spectrum's dispersion.", "check_against_measurements": {"summary": "Against measurements on dense films and bulk glasses of oxides and oxynitrides, this method's mean error, and its root-mean-square error in a change, were: density 1% low and 5% (45 cases); Young's modulus 18% low and 21% (29 cases); index 1% high and 3% (34 cases); dielectric constant κ 3% low and 37% (76 cases); Tauc gap 13% low and 23% (31 cases, and 1 with no value). Over amorphous materials of all sorts, they were 1% high and 2% for 50 bond lengths, and 1% high and 13% for 53 coordination numbers. No formation energy or thermal conductivity was compared.", "properties": {"density": {"bar": "met", "least_change_taken_as_resolved": "12%"}, "Young's modulus": {"bar": "missed, with an error in a change of 21% (23% among films), against a bar of 11% and 64% for predicting no change", "least_change_taken_as_resolved": "26%"}, "refractive index": {"bar": "missed, with an error in a change of 4.1% among films, against a bar of 3.5% and 19% for predicting no change", "least_change_taken_as_resolved": "7%"}, "dielectric constant κ": {"bar": "missed, with an error in a change of 37% (45% among films), against a bar of 15% and 90% for predicting no change", "least_change_taken_as_resolved": "57%"}, "Tauc gap": {"bar": "missed, with an error in a change of 23%, against a bar of 9% and 39% for predicting no change", "least_change_taken_as_resolved": "26%"}, "mean bond length": {"bar": "missed, with an error in a change of 2.7% among films, against a bar of 2% and 22% for predicting no change", "least_change_taken_as_resolved": "4%"}, "mean coordination number": {"bar": "missed, with an error in a change of 13% (15% among films), against a bar of 10% and 69% for predicting no change", "least_change_taken_as_resolved": "17%"}}}, "atoms_in_the_cell": {"Al": 32, "Nb": 6, "O": 63}, "density_g_per_cm3": 3.627, "youngs_modulus_gpa": 148.873, "mean_coordination": 4.868, "mean_bond_length_angstrom": 1.858, "formation_energy_ev_per_atom": -3.148, "bulk_modulus_gpa": 109.05, "shear_modulus_gpa": 58.498, "failures": [], "structure_from_the_learned_potential": {"cubic_cell_side_angstrom": 10.394, "positions_angstrom": {"Al": [[9.913, 8.832, 9.209], [3.967, 2.379, 4.036], [1.594, 0.252, 4.564], [4.392, 4.249, 6.622], [9.118, 0.208, 3.546], [5.933, 0.225, 2.698], [5.861, 0.085, 10.101], [0.084, 5.296, 3.784], [0.242, 8.19, 3.502], [10.216, 4.445, 7.318], [5.079, 6.922, 5.346], [1.271, 2.834, 9.281], [3.023, 0.38, 9.454], [7.714, 8.542, 1.878], [0.237, 0.456, 0.603], [4.437, 2.991, 9.084], [3.34, 5.069, 3.567], [7.307, 4.136, 8.242], [1.408, 6.029, 8.889], [3.734, 3.882, 1.097], [6.91, 4.236, 0.763], [7.171, 5.094, 3.671], [9.775, 2.787, 1.729], [8.142, 6.236, 5.835], [9.647, 8.964, 6.145], [2.01, 9.136, 7.28], [1.585, 6.612, 5.803], [4.565, 10.178, 5.487], [0.053, 2.822, 4.718], [7.244, 6.975, 9.65], [10.066, 7.316, 0.927], [2.61, 1.809, 6.697]], "Nb": [[4.304, 7.503, 8.139], [4.965, 6.944, 1.853], [8.703, 1.482, 8.24], [3.176, 9.973, 2.188], [7.134, 1.834, 5.018], [6.915, 9.203, 7.474]], "O": [[10.297, 10.036, 4.828], [2.688, 7.664, 6.672], [7.339, 5.204, 9.696], [8.768, 5.763, 4.153], [4.699, 0.354, 1.273], [8.29, 7.247, 0.818], [3.341, 3.415, 2.719], [1.664, 9.23, 3.29], [3.147, 6.41, 9.092], [5.067, 8.495, 6.26], [4.58, 1.203, 9.287], [0.296, 7.103, 9.688], [8.598, 10.256, 6.95], [8.236, 3.543, 1.638], [0.885, 5.916, 7.209], [10.199, 2.644, 7.755], [3.568, 8.251, 1.593], [2.606, 10.15, 5.987], [7.634, 2.386, 6.783], [5.298, 3.555, 0.274], [0.268, 6.697, 2.466], [9.029, 1.815, 4.509], [3.186, 3.311, 7.514], [8.229, 8.318, 8.877], [9.094, 8.864, 2.946], [0.333, 8.902, 7.577], [7.877, 2.78, 9.293], [4.369, 5.995, 6.701], [6.322, 7.915, 2.742], [4.103, 1.574, 5.692], [6.26, 7.108, 8.004], [8.471, 5.096, 7.218], [10.299, 9.064, 0.625], [6.213, 0.197, 6.127], [4.256, 6.604, 3.855], [6.294, 5.263, 2.159], [5.649, 7.126, 0.144], [8.168, 7.966, 6.204], [0.667, 4.469, 9.073], [0.351, 2.295, 0.31], [5.433, 9.122, 8.891], [9.828, 0.3, 9.338], [9.879, 1.006, 2.166], [7.104, 0.346, 8.814], [1.978, 1.277, 8.345], [5.591, 3.812, 7.891], [0.196, 3.629, 3.086], [3.012, 9.168, 8.695], [6.552, 6.054, 5.097], [10.344, 4.31, 5.532], [2.891, 3.242, 10.082], [4.611, 9.762, 3.718], [4.088, 4.026, 4.908], [3.554, 5.549, 1.685], [7.02, 3.58, 4.53], [2.108, 0.228, 0.599], [0.233, 7.588, 5.173], [1.347, 1.881, 5.407], [1.817, 5.639, 4.337], [5.577, 1.783, 3.552], [7.384, 0.205, 3.755], [6.947, 10.002, 1.171], [2.722, 1.068, 3.425]]}}, "structure_relaxed_by_dft": {"cubic_cell_side_angstrom": 10.36, "positions_angstrom": {"Al": [[9.896, 8.794, 9.187], [3.956, 2.379, 4.015], [1.591, 0.246, 4.553], [4.36, 4.247, 6.591], [9.08, 0.201, 3.555], [5.928, 0.202, 2.694], [5.864, 0.104, 10.069], [0.079, 5.284, 3.783], [0.238, 8.153, 3.505], [10.187, 4.442, 7.311], [5.057, 6.921, 5.316], [1.233, 2.817, 9.235], [3.031, 0.38, 9.44], [7.7, 8.517, 1.855], [0.242, 0.445, 0.616], [4.407, 2.991, 9.039], [3.319, 5.056, 3.535], [7.29, 4.068, 8.163], [1.418, 5.991, 8.889], [3.699, 3.86, 1.078], [6.881, 4.219, 0.735], [7.138, 5.08, 3.647], [9.734, 2.77, 1.725], [8.11, 6.222, 5.809], [9.617, 8.94, 6.133], [2.014, 9.121, 7.273], [1.598, 6.586, 5.797], [4.548, 10.15, 5.481], [0.044, 2.823, 4.71], [7.222, 6.935, 9.583], [10.035, 7.278, 0.925], [2.594, 1.809, 6.676]], "Nb": [[4.294, 7.468, 8.144], [4.933, 6.919, 1.814], [8.693, 1.464, 8.222], [3.166, 9.933, 2.193], [7.096, 1.837, 5.027], [6.886, 9.166, 7.446]], "O": [[10.271, 9.996, 4.815], [2.691, 7.65, 6.666], [7.307, 5.165, 9.628], [8.73, 5.743, 4.128], [4.699, 0.329, 1.256], [8.258, 7.207, 0.803], [3.316, 3.393, 2.699], [1.67, 9.179, 3.297], [3.16, 6.344, 9.086], [5.057, 8.486, 6.238], [4.582, 1.208, 9.244], [0.319, 7.097, 9.658], [8.582, 10.259, 6.897], [8.186, 3.513, 1.635], [0.937, 5.867, 7.204], [10.213, 2.638, 7.74], [3.528, 8.214, 1.555], [2.613, 10.121, 5.972], [7.61, 2.451, 6.803], [5.265, 3.551, 0.258], [0.265, 6.665, 2.464], [8.99, 1.807, 4.524], [3.149, 3.318, 7.483], [8.218, 8.287, 8.836], [9.049, 8.821, 2.961], [0.337, 8.874, 7.557], [7.869, 2.757, 9.278], [4.358, 5.991, 6.675], [6.271, 7.937, 2.686], [4.092, 1.585, 5.674], [6.264, 7.093, 7.939], [8.45, 5.096, 7.19], [10.254, 9.029, 0.649], [6.177, 0.234, 6.151], [4.241, 6.591, 3.82], [6.265, 5.258, 2.132], [5.599, 7.073, 0.082], [8.13, 7.96, 6.171], [0.628, 4.464, 9.097], [0.33, 2.273, 0.307], [5.438, 9.094, 8.879], [9.832, 0.284, 9.305], [9.855, 0.995, 2.183], [7.115, 0.347, 8.791], [1.986, 1.246, 8.31], [5.551, 3.805, 7.851], [0.183, 3.617, 3.079], [3.022, 9.125, 8.688], [6.525, 6.054, 5.063], [10.308, 4.314, 5.519], [2.86, 3.207, 10.037], [4.591, 9.731, 3.71], [4.071, 4.024, 4.878], [3.515, 5.528, 1.661], [6.978, 3.58, 4.529], [2.103, 0.226, 0.603], [0.228, 7.548, 5.176], [1.339, 1.877, 5.386], [1.812, 5.628, 4.323], [5.564, 1.771, 3.529], [7.351, 0.192, 3.79], [6.972, 10.005, 1.167], [2.707, 1.064, 3.41]]}}, "run_times": ["melt and quench on the learned potential PET-MAD-S 1.6 (with VASP's single points, to correct its pressure), 6 runs (101 atoms): 6,741 to 7,530 s each on 4 vCPUs (AMD EPYC).", "r²SCAN+rVV10 relaxation in VASP, 6 runs (101 atoms): 221 to 521 s each on 16 vCPUs (AMD EPYC, Intel Xeon).", "r²SCAN response to a field in VASP, 4 runs (101 atoms): 921 to 1,797 s each on 16 vCPUs (AMD EPYC).", "r²SCAN+rVV10 force constants in VASP, 4 runs (101 atoms): 403 to 624 s each on 16 vCPUs (AMD EPYC, Intel Xeon).", "r²SCAN+rVV10 elastic constants in VASP, 6 runs (101 atoms): 590 to 994 s each on 16 vCPUs (AMD EPYC, Intel Xeon).", "HSE06 levels in VASP, 4 runs (101 atoms): 103 to 301 s each on 16 vCPUs (AMD EPYC, Intel Xeon).", "r²SCAN optical spectrum in VASP, 4 runs (101 atoms): 415 to 740 s each on 16 vCPUs (AMD EPYC, Intel Xeon)."]}